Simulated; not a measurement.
{"formula": "Y8NiZn2", "space_group": "C2/m", "property": "a calculation that gave no result", "of": {"calculation": "a calculation of field gradients", "settings": {"element": "Zn", "spin_orbit": false}}, "method": {"name": "a calculation of field gradients, for the crystal as relaxed in r²SCAN", "program": "dft"}, "notes": ["The remaining notes are on the crystal's structure and ground state.", "r²SCAN can give a metal moments that are too large, or that the real one lacks, and can choose the wrong order."], "structure": {"cell": {"a": 17.726, "b": 5.118, "c": 6.736, "beta": 106.8}, "sites": [["Y", "4i", 0.0886, 0, 0.4396], ["Y", "4i", 0.1612, 0, 0.9718], ["Y", "4i", 0.2991, 0, 0.6775], ["Y", "4i", 0.4718, 0, 0.2085], ["Ni", "2a", 0, 0, 0], ["Zn", "4i", 0.3152, 0, 0.2713]], "relaxed_in": "r²SCAN", "starting_structure": "a calculated one from the Alexandria database"}, "ground_state": {"method": "r²SCAN", "program": "dft", "energy_above_hull_meV_per_atom": 61, "magnetic_order": "antiferromagnetic"}, "notes_on_the_results": {"notes": ["The electrons settled in another state when they were calculated again."]}, "run_times": {"this_calculation": ["r²SCAN single point with electric field gradients, 2 runs (22 atoms, 336 k-points, spin-polarised): 8.0 to 8.2 min each on 16 vCPUs (AMD EPYC)."]}}